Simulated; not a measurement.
{"formula": "Tl2Ba2CaCu2O8", "space_group": "I4/mmm", "property": "the elastic constants, and the bulk, shear and Young's moduli, in a hybrid", "method": {"name": "small strains in a hybrid, starting from the crystal as relaxed in B3LYP", "program": "dft", "run_in": "B3LYP", "as_run": ["The DFT code strained the relaxed crystal in B3LYP. Its stresses aren't corrected for its coarse k-mesh, since we make no such correction for a magnetic insulator."], "in_general": "The crystal is strained slightly along each independent direction, in the hybrid that relaxed it and its own magnetic order. Each cell's atoms are relaxed on a coarse k-mesh, and r²SCAN's change of stress on a fine one corrects for that, except in a magnetic or correlated insulator, or where a strain nearly closes r²SCAN's gap. The moduli are Hill's means at 0 K. The DFT code relaxes the crystal and each strained cell's atoms, and gives the stresses. Our own scripts combine them and fit the constants."}, "notes": ["The DFT code strained the relaxed crystal in B3LYP. Its stresses aren't corrected for its coarse k-mesh, since we make no such correction for a magnetic insulator."], "structure": {"cell": {"a": 3.909, "c": 30.446}, "sites": [["Tl", "4e", 0, 0, 0.2875], ["Ba", "4e", 0, 0, 0.1154], ["Ca", "2a", 0, 0, 0], ["Cu", "4e", 0, 0, 0.4492], ["O", "4e", 0, 0, 0.2209], ["O", "4e", 0, 0, 0.3528], ["O", "8g", 0, 0.5, 0.052]], "relaxed_in": "B3LYP", "starting_structure": "a calculated one from the Materials Project"}, "values": {"bulk_modulus_in_GPa": 86, "shear_modulus_in_GPa": 43, "Young's_modulus_in_GPa": 111}, "notes_on_the_results": {"notes": ["Elastic constants in GPa (atoms relaxed under strains of about 1%, x along a and y in the plane of a and b, averaged over magnetic domains): C₁₁ = 163, C₁₂ = 72.2, C₁₃ = 45.4, C₃₃ = 135, C₄₄ = 31.2, C₆₆ = 63.2.", "A polycrystal, by Hill's mean: bulk modulus 86.3 GPa, shear modulus 43.1 GPa, Young's modulus 111 GPa, Poisson's ratio 0.29."]}, "run_times": {"this_calculation": ["B3LYP relaxation in a fixed cell for the elastic constants, 7 runs (30 atoms, 20 k-points, spin-polarised): from 53 s (3 steps) to 4.6 min (7 steps) on 32 vCPUs, summing to 14 min."]}}